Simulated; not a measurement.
{"formula": "BaTm2O4", "space_group": "Pnma", "property": "orbital make-up of the electronic states", "method": {"name": "r²SCAN, with Löwdin's projections of the states", "program": "our DFT code", "known_error": "In our tests on 61 crystals, our DFT code and VASP agreed within 0.05 eV on a centre and 1 point on a share nine times in ten, but another choice of orbitals often changes a share by 10 to 60% of itself, and typically moves a centre by 0.1 eV, or by 0.3 for an early metal's d and 0.7 for a metal's p."}, "notes": ["Our DFT code projects the states on free atoms' orbitals, made orthogonal by Löwdin's method, and our own script averages over energy, so counts and shares are approximate.", "A shell's centre is the mean energy of the middle 80% of its filled states, over all its element's atoms, and its marks are the means around their 10% and 90% points. Its count includes its share of the bonds, so a formally empty shell has one too.", "What a shell has below the lowest energy that is counted, as in the 2s bands of N, O and F, is left out, so its count can be short.", "Energies are from the valence-band top, and states are counted down to −12 eV, or −17 for Ba 5p. A shell may have gaps between its marks, so its centre is a mean and needn't be a level. Weight in a distant band can pull a mark far out, and the centre too.", "The shares of the highest filled and the lowest empty state are means over any states that are degenerate with them. Those within 0.3 eV can differ, since a flatter band nearby can outweigh that state.", "The rest of the states lies in shells that aren't named, such as most elements' outer s, or in no orbital, as between the atoms. Most metals' empty p shells aren't projected on, so their neighbours' counts and shares take in part of that weight.", "The empty d shell of Ba is projected on for the shares, and not for the counts.", "The d shells of Ba and Tm are wide enough to take in part of the neighbours' states, so their weight in the filled states can be too high.", "These states are calculated without spin–orbit coupling, which would split Ba 5p.", "The remaining notes are on the crystal's structure and ground state.", "Tm is calculated as trivalent, with its 4f electrons held in the core, so their moment and levels are left out. Its PAW file is pslibrary's, regenerated with an added f projector that was set by agreement with VASP.", "Tm's empty 4f level may really lie below the conduction band, and narrow the gap.", "The gap in r²SCAN is usually too narrow, unless a real 4f level lies inside it."], "caution": "The crystal's structure or ground state is in some doubt; see the notes after the results.", "structure": {"cell": {"a": 10.304, "b": 3.39, "c": 11.943}, "sites": [["Ba", "4c", 0.2466, 0.25, 0.1497], ["Tm", "4c", 0.0725, 0.25, 0.3894], ["Tm", "4c", 0.0781, 0.25, 0.892], ["O", "4c", 0.0695, 0.25, 0.5737], ["O", "4c", 0.2908, 0.25, 0.8453], ["O", "4c", 0.3866, 0.25, 0.5176], ["O", "4c", 0.4808, 0.25, 0.2828]], "relaxed_in": "r²SCAN", "starting_structure": "a calculated one from the Materials Project"}, "values": {"filled_shells": {"Ba 5p": {"electrons_per_atom": 5.9, "centre_eV": -10.6, "lower_mark_eV": -11.3, "upper_mark_eV": -9.0}, "Tm 5d": {"electrons_per_atom": 1.3, "centre_eV": -2.0, "lower_mark_eV": -3.5, "upper_mark_eV": -0.9}, "O 2p": {"electrons_per_atom": 5.1, "centre_eV": -1.38, "lower_mark_eV": -2.6, "upper_mark_eV": -0.4}}, "shares_within_0.3_eV_of_the_valence_band_top_percent": {"O 2p": 93, "Tm 5d": 2, "Ba 5d": 2, "the rest": 3}, "shares_within_0.3_eV_of_the_conduction_band_bottom_percent": {"Ba 5d": 61, "Tm 5d": 29, "O 2p": 5, "the rest": 5}, "shares_of_the_highest_filled_state_percent": {"O 2p": 95, "Tm 5d": 1, "Ba 5d": 1, "the rest": 3}, "shares_of_the_lowest_empty_state_percent": {"Ba 5d": 61, "Tm 5d": 30, "O 2p": 4, "the rest": 5}}, "ground_state": {"method": "r²SCAN", "program": "our DFT code", "energy_above_hull_meV_per_atom": 0, "magnetic_order_without_4f_moments": "none"}, "notes_on_the_results": {"notes": ["The highest energy at which Ba 5p holds most of the states is −9.70 eV, and the next band begins 6.45 eV above that.", "The remaining notes are on the crystal's structure and ground state.", "Learned potentials relaxed some other structures of this formula and put them higher, and DFT didn't calculate them, so one may still be lower."]}, "run_times": {"this_property": ["Our DFT code, r²SCAN single point with density of states, 2 runs (28 atoms, 72 k-points, 480-point k-mesh for the density of states): 67 s each on 16 vCPUs (AMD EPYC).", "Of these, the runs added for the analysis of the shells (methods run: r²SCAN) used 18 vCPU-minutes.", "Of these, the runs added for the analysis of the band edges (methods run: r²SCAN) used 18 vCPU-minutes.", "A calculation may also rest on runs that weren't added for it."]}}